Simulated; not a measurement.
{"formula": "Mg4SnGe", "space_group": "R-3m", "property": "elastic stiffness", "method": {"name": "r²SCAN, from the stresses under strains of about 1% with the atoms relaxed, at 0 K", "program": "dft", "known_error": "In our tests of r²SCAN on semiconductors and insulators without moments, the bulk modulus was typically 6% from the measured one (167 crystals), and the shear modulus 4%, mostly too high (57). The strained cells have tetrahedra with Blöchl's correction."}, "notes": ["The constants are the independent ones, in Voigt's notation, with x along a and y in the plane of a and b.", "The first three moduli are a polycrystal's, as Hill's means of Reuss's and Voigt's bounds, and they give the sound speeds and the Debye temperature. The hydrostatic bulk modulus is a single crystal's, in the limit of zero pressure. The minimum conductivity is Cahill's estimate of what vibrations alone would carry in the same solid fully disordered, at high temperature, and isn't the crystal's.", "An elastically stable crystal can still have unstable vibrations.", "The values leave out spin–orbit coupling.", "The remaining notes are on the crystal's structure and ground state.", "With spin–orbit coupling a gap in r²SCAN is usually too narrow, so it needn't be nearer the real one than the gap without."], "caution": "The crystal's structure or ground state is in some doubt; see the notes after the results.", "structure": {"cell": {"a": 4.647, "c": 22.73}, "sites": [["Mg", "6c", 0, 0, 0.1279], ["Mg", "6c", 0, 0, 0.3785], ["Sn", "3a", 0, 0, 0], ["Ge", "3b", 0, 0, 0.5]], "relaxed_in": "r²SCAN", "starting_structure": "a calculated one from the Alexandria database"}, "values": {"bulk_modulus_GPa": 50.3, "shear_modulus_GPa": 41.3, "young_modulus_GPa": 97.3, "poisson_ratio": 0.18, "elastically_stable": true, "elastic_constants_GPa": {"C11": 104, "C12": 24.3, "C13": 21.5, "C33": 110, "C44": 41.6, "C14": -1.7}, "density_g_per_cm3": 3.38, "hydrostatic_bulk_modulus_GPa": 50.3, "bulk_modulus_bounds_GPa": [50.3, 50.3], "shear_modulus_bounds_GPa": [41.2, 41.4], "universal_anisotropy_index": 0.02, "bulk_over_shear_modulus": 1.22, "young_moduli_along_x_y_z_GPa": [96.0, 96.0, 103], "linear_compressibilities_along_x_y_z_per_TPa": [6.69, 6.69, 6.49], "longitudinal_sound_speed_km_per_s": 5.58, "transverse_sound_speed_km_per_s": 3.49, "mean_sound_speed_km_per_s": 3.85, "debye_temperature_K": 399, "minimum_lattice_thermal_conductivity_W_per_m_K": 0.85}, "ground_state": {"method": "r²SCAN", "program": "dft", "energy_above_hull_meV_per_atom": 18, "magnetic_order": "none"}, "notes_on_the_results": {"notes": ["The remaining notes are on the crystal's structure and ground state.", "In r²SCAN, a gap as narrow as this crystal's is often half the real one, or less."]}, "run_times": {"this_property": ["r²SCAN relaxation in a fixed cell for the elastic constants, 4 runs (6 atoms, 15×15×15 k-mesh, 3 steps): 38 to 40 s each on 16 vCPUs (AMD EPYC), summing to 2.6 min."]}}